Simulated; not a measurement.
{"formula": "CaAu8Sn2", "space_group": "Immm", "property": "orbital make-up of the electronic states", "method": {"name": "r²SCAN, with Löwdin's projections of the states", "program": "our DFT code", "known_error": "In our tests on 61 crystals, our DFT code and VASP agreed within 0.05 eV on a centre and 1 point on a share nine times in ten, but another choice of orbitals often changes a share by 10 to 60% of itself, and typically moves a centre by 0.1 eV, or by 0.3 for an early metal's d and 0.7 for a metal's p."}, "notes": ["Our DFT code projects the states on free atoms' orbitals, made orthogonal by Löwdin's method, and our own script averages over energy, so counts and shares are approximate.", "A shell's centre is the mean energy of the middle 80% of its filled states, over all its element's atoms, and its marks are the means around their 10% and 90% points. Its count includes its share of the bonds, so a formally empty shell has one too.", "Energies are from the Fermi level, and states are counted down to −12 eV, or −17 for Sn 5s and Sn 5p. A shell may have gaps between its marks, so its centre is a mean and needn't be a level. Weight in a distant band can pull a mark far out, and the centre too.", "Densities of states are of both spins, and are converged to about 5%, except beside narrow peaks and in dips. Those at the Fermi level are averaged over about 0.1 eV, so beside a steep edge they take in its tail.", "The empty d shell of Ca is projected on for the shares, and not for the counts.", "The d shell of Ca is wide enough to take in part of the neighbours' states, so its weight at the Fermi level can be too high.", "These states are calculated without spin–orbit coupling, which would split Au 5d and Sn 5p."], "caution": "Some of these results are doubtful; see the notes after them.", "structure": {"cell": {"a": 4.525, "b": 5.605, "c": 18.184}, "sites": [["Ca", "2a", 0, 0, 0], ["Au", "4i", 0, 0, 0.1782], ["Au", "4j", 0.5, 0, 0.4235], ["Au", "8l", 0, 0.2593, 0.4004], ["Sn", "4j", 0.5, 0, 0.2687]], "relaxed_in": "r²SCAN", "starting_structure": "a calculated one from the Alexandria database"}, "values": {"filled_shells": {"Au 5d": {"electrons_per_atom": 9.7, "centre_eV": -4.48, "lower_mark_eV": -6.2, "upper_mark_eV": -2.8}, "Sn 5s": {"electrons_per_atom": 1.8, "centre_eV": -6.88, "lower_mark_eV": -9.7, "upper_mark_eV": -1.5}, "Sn 5p": {"electrons_per_atom": 2.6, "centre_eV": -3.62, "lower_mark_eV": -7.2, "upper_mark_eV": -0.5}}, "states_at_the_fermi_level_per_eV_per_atom": 0.3, "mean_states_per_eV_per_atom_in_ranges_from_the_fermi_level": {"−1.5 to 0 eV": 0.34, "−0.3 to 0 eV": 0.32, "0 to 0.3 eV": 0.3, "0 to 1.5 eV": 0.32}, "shares_at_the_fermi_level_percent": {"Sn 5p": 29, "Au 5d": 18, "Ca 3d": 6, "Sn 5s": 6, "the rest": 40}, "states_at_the_fermi_level_per_eV_per_atom_of_its_element": {"Ca 3d": 0.21, "Au 5d": 0.076, "Sn 5s": 0.1, "Sn 5p": 0.49}}, "ground_state": {"method": "r²SCAN", "program": "our DFT code", "energy_above_hull_meV_per_atom": 59, "magnetic_order": "none"}, "notes_on_the_results": {"notes": ["Within 1.5 eV of the Fermi level the density of states, per eV and atom and averaged over about 0.1 eV, is highest (0.39) at −0.95 eV. Within 1.5 eV of the Fermi level it is lowest (0.27) at +1.20 eV.", "The rest of the states lies in shells that aren't named, such as most elements' outer s, or in no orbital, as between the atoms. At the Fermi level it is so large that the named shells are a poor description. Most metals' empty p shells aren't projected on, so their neighbours' counts and shares take in part of that weight.", "The remaining notes are on the crystal's structure and ground state.", "The crystal's relaxation began in space group C2/m with 11 atoms in the primitive cell, and ended within 0.03 Å of the higher symmetry of space group Immm."]}, "run_times": {"this_property": ["Our DFT code, r²SCAN single point with density of states, 2 runs (11 atoms, 392 k-points, 2,160-point k-mesh for the density of states): 64 s to 2.6 min each on 16 vCPUs.", "Of these, the runs added for the analysis of the shells (methods run: r²SCAN) used 42 vCPU-minutes.", "Of these, the runs added for the analysis of the Fermi level (methods run: r²SCAN) used 17 vCPU-minutes.", "A calculation may also rest on runs that weren't added for it."]}}